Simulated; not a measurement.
{"formula": "Na5SbS4Br2", "space_group": "Amm2", "property": "relaxed structure and formation energy", "method": {"name": "r²SCAN+rVV10", "program": "dft"}, "notes": ["A learned potential took the relaxation's first steps, and DFT finished it. No distortion of lower symmetry was looked for, except any that an order of spins or orbitals brings, so the crystal may be unstable against one.", "The values with spin–orbit coupling rest on a further run, with no atom moved. All the others leave it out.", "The hull is built from a list of measured and predicted phases of these elements, in the same method. Most of those were relaxed by a learned potential and then loosely by DFT, which in a few left the potential's cell as it was.", "A label such as Na1 counts that element's sites, in the structure's order.", "Our list of phases has no other structure of this formula, so none was compared.", "The gap in r²SCAN+rVV10 is typically 20 to 30% too narrow, by our tests."], "structure": {"cell": {"a": 8.341, "b": 11.094, "c": 6.887}, "sites": [["Na", "2a", 0, 0, 0], ["Na", "8f", 0.2625, 0.1918, 0.481], ["Sb", "2b", 0.5, 0, 0.0018], ["S", "4c", 0.2761, 0, 0.2065], ["S", "4e", 0.5, 0.1694, 0.7974], ["Br", "4d", 0, 0.1904, 0.7418]], "relaxed_in": "r²SCAN+rVV10", "before_relaxation": {"source": "a calculated one from the Alexandria database", "space_group": "Amm2", "cell": {"a": 8.439, "b": 11.456, "c": 6.997}, "sites": [["Na", "2a", 0, 0, 0], ["Na", "8f", 0.2617, 0.191, 0.4826], ["Sb", "2b", 0.5, 0, 0.0145], ["S", "4c", 0.2749, 0, 0.2149], ["S", "4e", 0.5, 0.1666, 0.8118], ["Br", "4d", 0, 0.1894, 0.745]]}}, "values": {"formation_energy_eV_per_atom": -1.192, "energy_above_hull_meV_per_atom": 37, "cohesive_energy_eV_per_atom": 3.17, "band_gap_eV": 2.62, "gap_is_direct": false, "least_direct_gap_eV": 2.73, "density_g_per_cm3": 2.73, "volume_Å3_per_atom": 26.55, "magnetic_order": "none", "formation_energy_with_spin_orbit_eV_per_atom": -1.189, "band_gap_with_spin_orbit_eV": 2.63, "least_direct_gap_with_spin_orbit_eV": 2.73, "dimensions_of_bonding": 3, "is_polar": true, "nearest_neighbours_Å": {"Sb–S": 2.34, "Na–S": 2.71, "Na–Br": 2.76}, "neighbours": {"Na1": "2 S at 2.71 Å and 2 Br at 2.76 Å [NaS₂Br₂ tetrahedron, angles 100 to 117°]", "Na2": "3 S (1 at 2.81, 1 at 2.85 and 1 at 2.96 Å) and 2 Br at 2.83 and 3.04 Å [distorted NaS₃Br₂ square pyramid]", "Sb": "4 S (2 at 2.34 and 2 at 2.35 Å) [SbS₄ tetrahedron]", "S1": "1 Sb at 2.34 Å and 3 Na (1 at 2.71 and 2 at 2.85 Å)", "S2": "1 Sb at 2.35 Å and 4 Na (2 at 2.81 and 2 at 2.96 Å)", "Br": "5 Na (1 at 2.76, 2 at 2.83 and 2 at 3.04 Å)"}, "shortest_distances_of_other_pairs_Å": {"Na–Na": 3.68, "Na–Sb": 3.95}, "lowest_mixture_of_other_formulas": [{"formula": "Na3SbS4", "space_group": "P-42_1c", "share_of_atoms": 0.667, "formation_energy_eV_per_atom": -0.943}, {"formula": "NaBr", "space_group": "Fm-3m", "share_of_atoms": 0.333, "formation_energy_eV_per_atom": -1.8, "structure_is_from": "the Materials Project"}], "energy_above_that_mixture_meV_per_atom": 37}, "notes_on_the_results": {"notes": ["Through its 2 S and 2 Br, Na1 shares corners with 12 Na (Na–Br/S–Na 89 to 114°) and 2 Sb. Through its 3 S and 2 Br, Na2 shares edges with 4 Na, and corners with 8 Na (Na–Br/S–Na 89 to 154°) and 3 Sb. Through its 4 S, Sb shares corners with 14 Na.", "The formation energy is relative to bcc Na, rhombohedral Sb, orthorhombic S₈ and solid Br₂.", "No moments survive from a start with parallel spins.", "The band gap is indirect, from the zone-boundary point k = (0.5, 1, 0) to Γ. The least direct gap lies at the zone-boundary point k = (0, 1, 0). Here k is in the reciprocal axes of the conventional cell."], "on_the_method": {"known_error": "On compounds with a large volume per atom in our tests, it missed measured formation enthalpies by 0.06 eV per atom and volumes by 1.7% on average. Its competing phases and elements may have used any of our builds. Put on one zero, their energies agreed within 0.13 meV per atom in nine of ten, but about one magnetic run in fifty ended in another state."}}, "run_times": {"relaxation_and_ground_state": ["The learned potential PET-MAD, first guess at the structure, which DFT may not use (12 atoms): 11 s on 4 vCPUs (AMD EPYC).", "r²SCAN+rVV10 single point, 3 runs (12 atoms): from 12 s (3×3×3 k-mesh) to 33 s (36 k-points, spin-polarised) on 4 vCPUs (Intel Xeon), summing to 77 s.", "r²SCAN+rVV10 relaxation (12 atoms, 36 k-points, 5 steps): 13 s on 16 vCPUs (Intel Xeon).", "r²SCAN+rVV10 single point with band energies (12 atoms, 36 k-points, bands at 48 k-points): 6 s on 16 vCPUs (AMD EPYC).", "r²SCAN+rVV10 single point with band energies (12 atoms, 36 k-points, bands at 12 k-points): 21 s on 4 vCPUs (Intel Xeon).", "r²SCAN+rVV10+SOC single point with band energies (12 atoms, 3×3×3 k-mesh, bands at 12 k-points): 6 s on 16 vCPUs (AMD EPYC).", "Together these used 14 vCPU-minutes."]}}